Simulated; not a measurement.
{"material": "amorphous Zn₄₆In₂₆Zr₁₅Ga₁₃ oxide", "nominal_atomic_percent": {"Ga": 5.54, "In": 11.09, "O": 57.36, "Zn": 19.62, "Zr": 6.4}, "how_its_cells_were_made": "The learned potential PET-MAD-S 1.6 cooled 6 melts of about 100 atoms (starting temperature 2900 to 3200 K) at 64 to 190 K/ps, with its pressure corrected to DFT's, to 45% of their starting temperature, and then to 300 K in a few ps. VASP, in r²SCAN+rVV10 without spin, then relaxed each glass's atoms and volume at 0 K. Springs kept the hot anions from pairing. So fast a quench leaves more disorder than a real glass has, and the composition may really crystallise or unmix.", "cell": "Number 5 of 6. One cell's values scatter about the glass's.", "atoms_in_the_cell": {"Ga": 6, "In": 12, "O": 59, "Zn": 20, "Zr": 6}, "structure": {"method": "A learned potential's quench, last relaxed in r²SCAN+rVV10 by our DFT code.", "cubic_cell_side_angstrom": 10.817, "positions_angstrom": {"Ga": [[8.0, 5.42, 9.83], [9.72, 1.66, 2.86], [1.48, 10.7, 1.99], [2.76, 5.55, 2.36], [1.09, 2.28, 7.64], [5.51, 9.0, 6.17]], "In": [[7.97, 4.59, 2.27], [5.19, 6.75, 8.62], [2.22, 2.71, 1.04], [2.04, 5.03, 9.76], [9.72, 2.89, 10.15], [9.53, 10.04, 0.74], [2.92, 6.15, 5.59], [7.18, 10.1, 3.37], [6.93, 1.29, 0.37], [6.89, 8.18, 0.71], [0.23, 4.89, 3.99], [5.16, 1.16, 6.14]], "O": [[3.28, 0.56, 5.3], [1.73, 6.11, 0.88], [1.28, 6.8, 6.69], [0.36, 9.25, 1.78], [2.14, 4.18, 5.29], [3.29, 6.68, 9.47], [0.93, 1.82, 5.86], [2.62, 9.25, 10.15], [1.39, 0.89, 0.47], [4.19, 4.38, 1.94], [6.47, 8.0, 7.38], [4.67, 5.63, 4.46], [8.23, 7.24, 10.14], [1.41, 9.38, 7.63], [6.18, 5.31, 9.73], [5.19, 2.65, 7.61], [6.16, 0.96, 2.41], [2.45, 1.21, 8.38], [8.93, 4.63, 0.41], [10.51, 1.63, 8.66], [4.24, 8.25, 5.05], [3.03, 9.87, 2.39], [3.9, 7.07, 2.03], [6.88, 6.45, 2.12], [7.57, 10.13, 10.67], [9.77, 5.9, 2.59], [7.33, 2.27, 6.07], [9.22, 1.33, 1.11], [10.03, 7.67, 4.61], [0.72, 1.16, 3.23], [6.31, 10.45, 5.28], [8.9, 0.43, 4.0], [4.87, 0.76, 10.56], [8.41, 8.91, 2.11], [6.71, 3.95, 3.92], [1.67, 3.85, 2.78], [0.45, 6.55, 9.29], [5.55, 8.45, 9.9], [9.13, 4.62, 8.61], [7.25, 5.22, 6.29], [4.51, 2.8, 4.83], [4.62, 10.16, 7.47], [5.66, 9.07, 2.3], [9.41, 3.36, 3.42], [7.07, 7.91, 4.56], [10.32, 9.7, 9.65], [3.48, 3.52, 10.29], [9.98, 4.69, 5.73], [9.48, 7.34, 7.32], [0.65, 3.77, 0.06], [9.8, 10.25, 6.41], [4.4, 5.61, 7.04], [1.21, 4.08, 8.02], [3.45, 1.83, 2.58], [7.75, 2.45, 9.71], [1.23, 9.41, 4.72], [7.58, 0.16, 7.86], [1.76, 6.46, 3.73], [6.51, 3.3, 1.22]], "Zn": [[9.48, 0.04, 8.29], [5.15, 4.38, 0.21], [2.7, 10.59, 6.99], [4.54, 10.77, 1.67], [8.15, 0.43, 5.91], [4.32, 9.96, 9.55], [2.93, 7.81, 0.55], [0.65, 8.05, 3.27], [7.84, 7.07, 6.22], [7.18, 2.22, 7.99], [6.91, 9.48, 8.82], [8.65, 7.38, 3.31], [9.81, 7.86, 9.28], [10.68, 5.51, 0.88], [1.33, 10.69, 9.59], [0.11, 0.25, 4.98], [4.07, 2.07, 9.13], [8.36, 3.71, 5.24], [1.91, 7.88, 8.75], [3.13, 9.67, 4.29]], "Zr": [[5.56, 4.37, 5.92], [5.28, 2.88, 2.85], [10.57, 5.44, 7.48], [2.37, 2.44, 4.43], [5.39, 7.18, 3.37], [0.08, 8.49, 6.22]]}}, "density": {"method": "The volume that VASP's r²SCAN+rVV10 gave after the learned potential's quench.", "known_error": "It was 4% from the measured density (root mean square) in 45 oxide glasses and dense films.", "g_per_cm3": 6.03}, "thermal_conductivity": {"method": "Calculated by the harmonic theory of Allen and Feldman, in r²SCAN+rVV10 without spin, by our plane-wave PAW DFT code. That relaxed the cell's atoms again at its volume, to 0.003 eV/Å, and found its force constants by perturbation theory, at 500 eV and Γ. They were interpolated to 4×4×4 wavevectors, with the long-ranged forces of the Born charges. A mode's diffusivity sums its couplings to the others by the heat flux, and we gave that sum's delta function a Gaussian's standard deviation of 0.96 meV, which is four spacings of the lower half of the modes. The modes have Bose–Einstein statistics, and the structure is frozen at every temperature. Anharmonicity, the long free paths of sound waves, any electrons' heat and a film's interfaces are left out.", "known_error": "It usually reads low, and it failed its check on films. For about 55 bulk oxide glasses at room temperature, it gave a median 0.8 of the measured value, and 0.65 to 1.1 for eight in ten. About a quarter of those were measured as diffusivities, which we multiplied by our own heat capacities. For 19 oxide and nitride films the median was 0.8 too, but that range was 0.5 to 1.6, and it predicted the changes between one laboratory's films no better than assuming none. In–Zn and In–Ga–Zn oxides read 0.45 to 0.75, and no oxide of Hf or Zr could be checked. Other temperatures are nearly unchecked, and the cold values can be much lower still, as Si₃N₄'s was at 100 K.", "at_300_k_w_per_m_k": 0.862, "along_x_y_and_z_at_300_k_w_per_m_k": [0.89, 0.82, 0.876], "by_temperature_w_per_m_k": {"100 K": 0.479, "150 K": 0.635, "200 K": 0.741, "250 K": 0.813, "300 K": 0.862, "400 K": 0.921, "500 K": 0.953, "600 K": 0.971}}, "dielectric_response": {"method": "Perturbation theory in r²SCAN+rVV10 by our DFT code, on a shifted 2×2×2 mesh, with the ions' part from the harmonic modes at Γ. One soft mode can dominate that part in a cell.", "known_error": "These weren't themselves checked against measurements. In 356 oxide cells both constants were a median 2% above those of a method in VASP, whose static constant erred by about 25% against measured oxides. That one was 1.6 to 1.8 times too high for five of nine films with much La or Zr, and only 0.4 to 0.6 of the four highest measured constants, those of Nb₂O₅, SrTa₂O₆, LaLuO₃ and a bismuth borate.", "electronic_dielectric_constant": 4.24, "static_dielectric_constant": 16.3, "mean_born_charges_e": {"Ga": 2.91, "In": 3.29, "O": -2.2, "Zn": 2.17, "Zr": 4.92}}, "notes_on_the_results": {"remarks": ["1 of the 6 melts showed Bragg peaks at first, and ended amorphous only when cooled again, faster."]}, "run_times": ["r²SCAN+rVV10 relaxation, perturbation theory with a field and Allen–Feldman sums in our DFT code (103 atoms): 814 s on 16 vCPUs (AMD EPYC)."]}